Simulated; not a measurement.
{"formula": "ZnGa2O4", "space_group": "Imma", "property": "a calculation that gave no result", "of": {"calculation": "a search for hops corrected by DFT", "settings": {"ion": "O", "by": "vacancy", "directions": 1}}, "method": {"name": "a search for hops corrected by DFT, for the crystal as relaxed in r²SCAN", "program": "UPET 0.3.1, and the DFT code"}, "notes": ["The remaining notes are on the crystal's structure and ground state.", "The gap of an oxide of Zn, Cd, In or tetravalent Sn in r²SCAN is often half the real one."], "structure": {"cell": {"a": 5.811, "b": 5.934, "c": 8.328}, "sites": [["Zn", "4c", 0.25, 0.25, 0.25], ["Ga", "4a", 0, 0, 0], ["Ga", "4e", 0, 0.25, 0.6347], ["O", "8h", 0, 0.005, 0.2354], ["O", "8i", 0.2352, 0.25, 0.9979]], "relaxed_in": "r²SCAN", "starting_structure": "a guess, made by putting other elements into another crystal's structure, and relaxing or resizing it with learned potentials"}, "ground_state": {"method": "r²SCAN", "program": "dft", "energy_above_hull_meV_per_atom": 57, "magnetic_order": "none"}, "notes_on_the_results": {"notes": ["No barrier is given for O by vacancies, since DFT didn't settle the saddle in 10 steps from the learned potential's structure. The search ran in the learned potential PET-MAD, in a supercell of 56 atoms that repeats every 8.3 Å, with the crystal's lattice held. The vacancy is made by removing O²⁻, against a uniform background charge. As the potential relaxes it in this supercell, without DFT, the vacancy is lowest at O1. It is 0.43 eV higher at O2. In r²SCAN, O1 is the lowest, and O2 is 0.17 eV higher. As DFT relaxed O1, an atom moved 0.9 Å, so its energy may be another form's. As DFT relaxed O2, an atom moved 1.0 Å, so its energy may be another form's. Energies are counted from the vacancy's lowest form, and the potential's values, in the same supercell, are in brackets. Those values and all of the potential's other figures below come from structures that the potential relaxed and DFT didn't. The vacancy's hops calculated in r²SCAN are one from O1 to O2, of 2.82 Å along ⟨111⟩, with its saddle at 1.03 eV (1.87); one from O1 to O1, of 2.92 Å in the ac plane, at 1.03 eV (1.83); one from O1 to O2, of 3.07 Å along ⟨111⟩, at 1.40 eV (2.18). DFT's steps broke off before they had settled the saddle at 1.03 eV, so that energy is only the last step's, and is no result. The potential's own energies, on structures that it relaxed and DFT didn't, give 1.83 eV in this supercell. Taken as they stand, DFT's give a path along a at 1.03 eV. That figure comes from a run that broke down, so it is no result. The potential's own figures are also in doubt, since the top of a hop that may decide the barrier changes from 1.83 to 0.96 eV between supercells of 56 and 224 atoms. Within one search, any second potential only recalculates the energies, with no atom moved, and its figures aren't given here.", "The remaining notes are on the crystal's structure and ground state.", "The crystal lies 57 meV per atom above another structure of this formula, one from the Materials Project in space group Fd-3m."]}, "run_times": {"this_calculation": ["The learned potential PET-MAD, relaxations and nudged elastic bands for a vacancy's hops, then single points of the smaller cell in PET-OMat (55 atoms, at least 9 paths, minima and saddles relaxed again with 223 atoms): 7.5 min on 16 vCPUs (AMD EPYC).", "The learned potential PET-MAD, finite-difference Hessian to precondition DFT's steps, 5 runs (55 atoms): 28 to 36 s each on 4 vCPUs (Intel Xeon), summing to 2.6 min.", "r²SCAN single point, 38 runs (55 atoms, 1 k-point, charged cell): 9 to 14 s each on 4 vCPUs (AMD EPYC), summing to 7.1 min.", "Together these used 2.6 vCPU-hours."]}}